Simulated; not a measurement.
{"formula": "Hf6IrSn", "space_group": "R-3", "property": "plasma frequency and Fermi velocity", "method": {"name": "r²SCAN", "program": "The DFT code and BoltzTraP2 26.3.1", "known_error": "In our tests on 28 metals, its plasma frequencies missed the measured ones by 13% in the median and were mostly too high, most of all in the magnets Fe and FeSn, at 1.7 and 2.6 times the measured."}, "notes": ["BoltzTraP2 interpolated the bands from 5226 irreducible k-points. The sums over the Fermi surface are at 300 K, without spin–orbit coupling. The plasma frequency is Drude's, unscreened. All electrons are taken to have one mean free path λ, which isn't calculated. Correlations that make electrons heavier are left out."], "values": {"plasma_frequency_eV": 2.54, "rms_fermi_velocity_1e5_m_per_s": 2.98, "resistivity_times_mean_free_path_1e-16_ohm_m2": 24.2, "lowest_plasma_frequency_eV": 2.25, "highest_plasma_frequency_eV": 2.67, "resistivity_times_mean_free_path_along_best_axis_1e-16_ohm_m2": 22.1, "resistivity_times_mean_free_path_along_worst_axis_1e-16_ohm_m2": 29.9}, "structure": {"cell": {"a": 8.042, "c": 8.944}, "sites": [["Hf", "18f", 0.0162, 0.2427, 0.222], ["Ir", "3a", 0, 0, 0], ["Sn", "3b", 0, 0, 0.5]], "relaxed_in": "r²SCAN", "starting_structure": "a calculated one from the Alexandria database"}, "ground_state": {"method": "r²SCAN", "program": "dft", "energy_above_hull_meV_per_atom": 93, "magnetic_order": "none"}, "notes_on_the_results": {"notes": ["The plasma frequency is 2.67 eV in the ab plane and 2.25 along c, with a root mean square of 2.54. On their own k-mesh, these sums have 0.58 states per eV and atom at the Fermi level.", "The resistivity times λ is 22.1 × 10⁻¹⁶ Ω m² in the ab plane and 29.9 along c, with a harmonic mean of 24.2."]}, "run_times": {"this_property": ["r²SCAN single point with band energies (8 atoms, 275 k-points, bands at 78 k-points): 15 s on 4 vCPUs (AMD EPYC).", "r²SCAN single point with band energies, 10 runs (8 atoms, 275 k-points): from 18 s (bands at 222 k-points) to 2.6 min (bands at 1,742 k-points) on 16 vCPUs, summing to 9.8 min.", "BoltzTraP2, band interpolation and Boltzmann transport, 4 runs (8 atoms, 5 bands): from 2 s (78 irreducible k-points) to 11 s (1,650 irreducible k-points) on 4 vCPUs (AMD EPYC), summing to 18 s.", "BoltzTraP2, band interpolation and Boltzmann transport (8 atoms, 5 bands, 5,226 irreducible k-points): 70 s on 32 vCPUs (AMD EPYC).", "Together these used 3.3 vCPU-hours."]}}